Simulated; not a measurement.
{"formula": "C7H12Cl3NO4", "space_group": "P-1", "property": "refractive index and optical absorption", "method": {"name": "r²SCAN+rVV10 by independent particles, moved to HSE06's gap, without excitons, local fields, phonons or spin–orbit coupling", "program": "dft", "known_error": "In our tests on three crystals of molecules or rare-gas atoms the refractive index was 6 to 9% too high, partly because their relaxed cells are denser than the measured ones."}, "notes": ["Local fields, which are strong in a molecule or a molecular ion, would lower the index most along its bonds, and can halve the birefringence, though they hardly changed a carbonate's.", "The onsets rest on HSE06's gap, which is too narrow in such crystals, and leave out excitons, which lower a real edge and so take back much of that error, or reverse it. In our two tests, that gap lay 0.3 and 0.4 eV above the measured edge of absorption.", "Coordinates of k are in the reciprocal axes of the conventional cell.", "The remaining notes are on the crystal's structure and ground state.", "In a crystal of molecules, the gap in r²SCAN+rVV10 was typically 35 to 45% narrower than by G₀W₀ in our tests."], "values": {"refractive_index_at_long_wavelengths": 1.62, "electronic_permittivity": 2.62, "refractive_index_at_589_nm": 1.64, "refractive_index_at_589_nm_by_polarisation": {"at 49° from a": 1.58, "at 52° from c": 1.64, "at 44° from a": 1.68}, "birefringence_at_long_wavelengths": 0.097, "birefringence_at_589_nm": 0.103, "abbe_number": 58, "onset_of_direct_absorption_at_1_per_μm_eV": 6.12, "onset_above_band_gap_eV": 0.12, "onset_of_direct_absorption_at_10_per_μm_eV": 6.84, "direct_absorption_at_589_nm_per_μm": 0, "efficiency_of_an_ideal_solar_cell_0.5_μm_thick_by_direct_absorption_percent": 0.0}, "structure": {"cell": {"a": 7.154, "b": 8.281, "c": 10.054, "alpha": 108.04, "beta": 97.07, "gamma": 95.13}, "sites": [["C", "2i", 0.016, 0.2039, 0.3299], ["C", "2i", 0.0762, 0.7833, 0.539], ["C", "2i", 0.111, 0.042, 0.2849], ["C", "2i", 0.1274, 0.7828, 0.7928], ["C", "2i", 0.2664, 0.9456, 0.8619], ["C", "2i", 0.3127, 0.654, 0.1566], ["C", "2i", 0.4885, 0.6123, 0.2446], ["H", "2i", 0.0323, 0.2234, 0.5496], ["H", "2i", 0.0071, 0.9266, 0.256], ["H", "2i", 0.0504, 0.3723, 0.1298], ["H", "2i", 0.0601, 0.1625, 0.0574], ["H", "2i", 0.1242, 0.316, 0.356], ["H", "2i", 0.1322, 0.7544, 0.9903], ["H", "2i", 0.1475, 0.669, 0.5082], ["H", "2i", 0.186, 0.035, 0.1956], ["H", "2i", 0.1815, 0.8945, 0.5568], ["H", "2i", 0.2147, 0.0374, 0.3721], ["H", "2i", 0.2067, 0.6761, 0.7534], ["H", "2i", 0.4891, 0.0727, 0.8369], ["O", "2i", 0.1548, 0.5778, 0.1526], ["O", "2i", 0.2474, 0.0522, 0.9729], ["O", "2i", 0.3497, 0.7679, 0.1017], ["O", "2i", 0.4027, 0.9601, 0.7892], ["N", "2i", 0.0293, 0.7487, 0.9053], ["Cl", "2i", 0.302, 0.376, 0.8328], ["Cl", "2i", 0.4461, 0.4072, 0.263], ["Cl", "2i", 0.4774, 0.227, 0.5844]], "relaxed_in": "r²SCAN+rVV10", "starting_structure": "a measured one from the Crystallography Open Database"}, "ground_state": {"method": "r²SCAN+rVV10", "program": "dft", "energy_above_hull_meV_per_atom": 210, "magnetic_order": "none"}, "notes_on_the_results": {"notes": ["Every transition is moved up by 1.39 eV, which makes the least direct gap 6.00 eV, as in HSE06. That is also its band gap.", "The transition across r²SCAN+rVV10's least direct gap, at the zone-boundary point k = (0.5, 0, −0.5), is weak: its Kane energy 2|p|²/m is 0.09 eV, as a mean over polarisations. The first transition at that point whose mean Kane energy is 1 eV or more lies 2.26 eV higher.", "Some polarisation reaches 1 per μm at 6.01 eV, and at 6.38 eV all of them do, a spread of 0.37 eV. The first polarisation lies at 31° from a and the last at 15° from b, 89° apart.", "Up to 13 eV, the mean ε₂, smoothed by 0.1 eV, has peaks of 1.2 at 7.3 eV, 2.0 at 8.4 eV, 1.9 at 9.6 eV and 4.2 at 12.1 eV.", "The remaining notes are on the crystal's structure and ground state.", "Its volume ends 6% smaller than in the measured structure from which it began. The calculation leaves out thermal and zero-point expansion."]}, "run_times": {"this_property": ["HSE06 single point with band energies (54 atoms, 12 k-points, bands at 6 k-points): 17 s on 16 vCPUs (AMD EPYC).", "r²SCAN+rVV10 single point with independent-particle optics (54 atoms, 36 k-points, 223 bands, k·p interpolation between the k-points): 51 s on 16 vCPUs (Intel Xeon).", "r²SCAN+rVV10 single point with independent-particle optics (54 atoms, 36 k-points, 1 k-point for the optics, 89 empty bands): 21 s on 16 vCPUs (AMD EPYC).", "Together these used 24 vCPU-minutes."]}}